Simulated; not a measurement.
{"formula": "Bi2CrO6", "space_group": "Aea2", "property": "lattice thermal conductivity", "of": {"temperature_K": 600}, "method": {"name": "the phonons' Boltzmann equation with three-phonon, four-phonon and isotope scattering, and wave-like tunnelling between branches, on forces from r²SCAN", "program": "The DFT code, phono3py 4.13 and FourPhonon 1.3, with our own scripts for the force constants", "known_error": "In our tests near 300 K, some in PBEsol, crystals that were too anharmonic for this method or had imaginary modes came out at 0.3 to 4 times the measured value."}, "notes": ["The crystal is taken as perfectly ordered, and any mixing of its elements on one kind of site, as in a solid solution, would usually lower the conductivity, and greatly if their masses differ widely.", "An element's sites are numbered in the order in which the structure lists them.", "Wavevectors q are in the reciprocal axes of the conventional cell. After ≡ comes the shortest equivalent one.", "The vibrations are calculated without spin–orbit coupling, which can shift them with such heavy atoms.", "The remaining notes are on the crystal's structure and ground state.", "The gap in r²SCAN is typically 20 to 30% too narrow, by our tests."], "caution": "Some of these results are doubtful; see the notes after them.", "values": {"conductivity_W_per_m_K": null}, "structure": {"cell": {"a": 5.766, "b": 15.079, "c": 5.73}, "sites": [["Bi", "8b", 0.0161, 0.1693, 0], ["Cr", "4a", 0, 0, 0.5092], ["O", "8b", 0.1426, 0.0769, 0.6622], ["O", "8b", 0.1708, 0.4399, 0.8475], ["O", "8b", 0.2296, 0.248, 0.2776]], "relaxed_in": "r²SCAN", "starting_structure": "a guess, made by putting other elements into another crystal's structure, and relaxing or resizing it with learned potentials"}, "ground_state": {"method": "r²SCAN", "program": "dft", "energy_above_hull_meV_per_atom": 24, "magnetic_order": "none"}, "notes_on_the_results": {"notes": ["The conductivity isn't settled, since at 600 K the calculated widths of its phonons are on average 40.5% of their frequencies, counting none as over 100%, and we trust this perturbation theory only up to 8%. Without four-phonon scattering, whose calculated rates are unsure once they are so high, the mean width would be 19.3%. The fitted force constants give no imaginary phonon.", "The solution itself came to 1.00 W/(m K), as a mean over directions. That and the figures below may be far off, and count as no values. In our tests, crystals that were too anharmonic mostly came out at 0.4 to 0.9 times their measured conductivities, but CuI at 4 times. The force constants were fitted to the forces in 78 randomly displaced supercells, with Born charges found by perturbation theory with r²SCAN.", "By direction, the solution came to 1.07 W/(m K) along a, 0.86 along b and 1.05 along c.", "The heat capacity is 2.78 MJ/(m³ K). In displacements as large as classical thermal motion's, the cubic forces are 20% of the harmonic ones. The strongest bonds set that figure, which says little of a loosely held atom. Over all the modes, most of which carry little heat, the phonons' widths are on average 40.5% of their frequencies, and would be 19.3% without four-phonon scattering. Four-phonon collisions make 40% of the scattering of those that carry the heat.", "Half of the heat is carried by phonons below 235 cm⁻¹, and nine tenths below 795, in a spectrum that reaches 987 and whose widest gap runs from 516 to 789. Half is carried by free paths of over 0.18 nm, in modes that hold 10% of the heat capacity. Half is carried by phonons that are faster than 1.7 km/s, and half by those that live longer than 0.09 ps. These medians follow whichever modes still carry the heat, so more scattering can raise them.", "By frequency, in steps of 100 cm⁻¹ from zero, the shares of the heat are 26, 13, 23, 11, 17, 0, 0, 0 and 6%, with 4% above 900. By branch, counted from the lowest at each wavevector, the first 6 carry 8, 6, 2, 1, 1 and 1%, and the other 48 together 80%.", "These are the 8 modes with the largest shares of the heat on this mesh of 378 wavevectors, each with its number of equivalent wavevectors, its frequency, speed and lifetime, and their joint share: branch 1 at q = (1/7, 0, 0), ×2, 17 cm⁻¹, 2.0 km/s, 4.1 ps, 2.5%; branch 2 at q = (1/7, 0, 0), ×2, 19 cm⁻¹, 2.2 km/s, 1.3 ps, 0.9%; branch 1 at q = (1/7, 1/3, 0), ×4, 22 cm⁻¹, 1.7 km/s, 1.3 ps, 0.9%; branch 2 at q = (0, 1/3, 0), ×2, 16 cm⁻¹, 1.9 km/s, 1.7 ps, 0.8%; branch 1 at q = (1/7, 0, 1/9), ×4, 22 cm⁻¹, 2.1 km/s, 0.72 ps, 0.7%; branch 1 at q = (0, 1/3, 0), ×2, 15 cm⁻¹, 1.8 km/s, 1.5 ps, 0.6%; branch 2 at q = (1/7, 1/3, 1/9), ×8, 28 cm⁻¹, 1.8 km/s, 0.49 ps, 0.6%; branch 1 at q = (0, 0, 1/9), ×2, 10 cm⁻¹, 1.6 km/s, 2.2 ps, 0.6%. The modes nearest Γ also stand for the longer waves that the mesh misses, so their shares, and those of the lowest frequencies, depend on the mesh. The four-phonon rates are sampled at random, so the lifetime and share of a mode that is scattered mostly that way can be far off.", "It would be 13% higher without four-phonon scattering, the same with one isotope of each element, and the same by relaxation times, which treat every collision as resisting the flow. Tunnelling between modes gives 87% of it, or 0.87 W/(m K), which is left out of the shares of the heat above. In grains of 100 nm, whose walls scatter every phonon, it is 0.99 W/(m K), or 99% as much. That includes 0.87 W/(m K) of tunnelling, which was calculated again with the walls' scattering added to the modes' widths. Of the heat in those grains, tunnelling aside, half is carried below 236 cm⁻¹ and nine tenths below 797, and the lowest three branches carry 16%. With tunnelling, the conductivity within such a grain is 1.07 W/(m K) along a, 0.86 along b and 1.05 along c. Tunnelling isn't calculated again for the mean values without four-phonon scattering and with one isotope of each element, but is held at 0.87 W/(m K).", "By the fitted force constants, the lowest optical mode at Γ is 39 cm⁻¹, with 72% of its kinetic energy on Bi and 28% on O (13% on O3); and the lowest mode of the waves that double the cell, at the zone-boundary point q = (0, 0, 1) ≡ (0, 1, 0), is 33 cm⁻¹, moving the atoms mostly along c, with 96% of its kinetic energy on Bi. Under 40 cm⁻¹ the fit can be off by tens of cm⁻¹, and can hide a weak instability. A mode can be low because its atoms are heavy, so these shares needn't show which atom is held most loosely.", "At 600 K its phonons are strongly damped. Heat then also shifts their frequencies, which is left out, and can change the value by a third or more. The widths and the four-phonon share may be too high, and the conductivity too low, since the crystal has stiff bonds, with phonons up to 987 cm⁻¹, and where such bonds swing, as in a molecular ion, this method can overstate four-phonon scattering.", "A separate calculation of its harmonic spectrum, by frozen waves, found no imaginary mode at its own wavevectors."]}, "run_times": {"this_property": ["Drawing of randomly displaced supercells: 2 s on 4 vCPUs (AMD EPYC).", "r²SCAN single point, 80 runs: from 6 s (72 atoms, 4 k-points) to 62 s (90 atoms, 18 k-points) on 16 vCPUs (AMD EPYC), summing to 24 min.", "r²SCAN single point, 2 runs (54 atoms, 6 k-points): 19 to 20 s each on 4 vCPUs (AMD EPYC).", "r²SCAN DFPT permittivity and Born charges with their ground state (18 atoms, 75 k-points, further k-points of its own for the field's response): 22 s on 16 vCPUs (AMD EPYC).", "phono3py and FourPhonon, phonon Boltzmann transport with three-phonon scattering and randomly sampled four-phonon processes, after a fit of force constants to given forces (18 atoms, 378 three-phonon q-points): 3.9 min on 16 vCPUs (AMD EPYC).", "Together these used 7.5 vCPU-hours."]}}